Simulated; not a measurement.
{"formula": "Sr2AgAu3Al4", "space_group": "P-4m2", "property": "electric field gradients and quadrupole couplings", "method": {"name": "r²SCAN", "program": "dft", "known_error": "These runs use's own PAW data, which differ from the ground state's."}, "notes": ["The gradients are for atoms at rest. Vzz is the tensor's principal value of largest size. A coupling is the size of eQVzz/h, for the isotope's tabulated quadrupole moment Q (Stone, IAEA, INDC(NDS)-0833, 2021). A site's number counts its element's sites in the structure's order.", "Spin–orbit coupling is left out, which can move the gradients at and beside Au. In our tests it moved some heavy elements' by next to nothing, and Bi's in Bi₂Se₃ by over half.", "At Sr, Ag, Al1, Al2 and Al3, a coarser mesh of k-points may change the gradient by up to a quarter, or by 0.04 × 10²¹ V/m² where it is small."], "caution": "Some of these results are doubtful; see the notes after them.", "structure": {"cell": {"a": 4.479, "c": 10.627}, "sites": [["Sr", "2g", 0, 0.5, 0.2504], ["Ag", "1a", 0, 0, 0], ["Au", "1b", 0.5, 0.5, 0], ["Au", "2g", 0, 0.5, 0.6288], ["Al", "1c", 0.5, 0.5, 0.5], ["Al", "1d", 0, 0, 0.5], ["Al", "2g", 0, 0.5, 0.8726]], "relaxed_in": "r²SCAN", "starting_structure": "a calculated one from the Alexandria database"}, "values": {"sites": {"Sr": {"Vzz_1e21_V_per_m2": 2.18, "asymmetry": 0.12, "isotope": "87Sr", "quadrupole_coupling_size_MHz": 16.1, "highest_NQR_line_MHz": 2.67}, "Ag": {"Vzz_1e21_V_per_m2": 2.62, "asymmetry": 0.0}, "Au1": {"Vzz_1e21_V_per_m2": 3.07, "asymmetry": 0.0, "Vzz_axis": "along c", "isotope": "197Au", "quadrupole_coupling_size_MHz": 40.6, "highest_NQR_line_MHz": 20.3}, "Au2": {"Vzz_1e21_V_per_m2": 2.21, "asymmetry": 0.25, "Vzz_axis": "along c (towards a neighbouring Al)", "isotope": "197Au", "quadrupole_coupling_size_MHz": 29.3, "highest_NQR_line_MHz": 14.8}, "Al1": {"Vzz_1e21_V_per_m2": -0.44, "asymmetry": 0.0, "isotope": "27Al", "quadrupole_coupling_size_MHz": 1.58, "highest_NQR_line_MHz": 0.473}, "Al2": {"Vzz_1e21_V_per_m2": -0.42, "asymmetry": 0.0, "isotope": "27Al", "quadrupole_coupling_size_MHz": 1.48, "highest_NQR_line_MHz": 0.445}, "Al3": {"Vzz_1e21_V_per_m2": 0.44, "asymmetry": 0.16, "isotope": "27Al", "quadrupole_coupling_size_MHz": 1.54, "highest_NQR_line_MHz": 0.461}}}, "ground_state": {"method": "r²SCAN", "program": "dft", "energy_above_hull_meV_per_atom": 2, "magnetic_order": "none"}, "notes_on_the_results": {"notes": ["At Au1, a coarser mesh of k-points changes the gradient by 8%.", "At Au2, a coarser mesh of k-points changes the gradient by 9%.", "By Löwdin's projections in the DFT code, Au1's d orbitals hold 9.60 electrons, and dxy + dx²−y² − (dxz + dyz)/2 − dz² is 0.00, with z along the axis of Vzz; Au2's d orbitals hold 9.56 electrons, and dxy + dx²−y² − (dxz + dyz)/2 − dz² is −0.01, with z along the axis of Vzz. These counts move charge from anions to cations, so they compare only between sites with like neighbours, and to about 0.03 electron. A positive imbalance makes Vzz more positive, but uneven p orbitals, which aren't counted, often outweigh it.", "The gradient at Au1 and Au2 is less sure than the known error says. Those of linear gold(I) were 11 to 38% too small, and those of square-planar gold(III) up to 1.9 mm/s off, most of all where the measured one is near zero."]}, "run_times": {"this_property": ["r²SCAN single point with electric field gradients (10 atoms, 1,960 k-points): 79 s on 4 vCPUs (Intel Xeon).", "r²SCAN single point with electric field gradients on a coarser k-mesh as a check (10 atoms, 864 k-points): 61 s on 4 vCPUs (Intel Xeon).", "r²SCAN single point (10 atoms, 432 k-points): 28 s on 4 vCPUs (AMD EPYC).", "Together these used 11 vCPU-minutes."]}}